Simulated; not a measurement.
{"material": "amorphous SiO₂/largely crystalline HfO₂ with an oxide layer of 50% Ba and 50% P", "family": "dipole layers between amorphous silica and largely crystalline hafnia", "design": {"dopant": "P", "codopant": "Ba", "share": 50}, "added_cations_1e14_per_cm2": {"Ba": 3.63, "P": 3.63}, "method": "Learned potentials made this structure. NEP89 quenched the two films, and PET-MAD relaxed them, and then, with every mass set to 25 u, melted the middle of the stack at 5000 K, held it at 3200 K for 4.5 ps, cooled it to 1400 K in 9 ps and then to 100 K, and relaxed it. r²SCAN at 500 eV (PAW, Γ point, dipole correction) then relaxed it for up to 12 steps, towards 0.12 eV/Å. Atoms tagged 0 stayed where the potentials put them, and those tagged 2 moved as one body. The undoped stacks' and crystalline oxides' values were calculated beforehand in the DFT code, with the same PAW files. A threshold shift is the vacuum step of a blank, which is the same stack with a layer of HfO₂, less this stack's. In trials with P alone, no chain of bonds joined the silica to the hafnia in 3 of 16 cells. The shift of such a cell is that of two separate faces with the oxide between them, and not of a bonded gate stack.", "check_against_measurements": "This method missed its check: for six elements, differences between mean shifts were 0.32 V off, where 0.25 was allowed and predicting no change gives 0.44. That supports a large change's direction, and not its size. The other quantities are unchecked. No measured shift was compared for Ba. No measured shift was compared for P.", "limits": "There is no silicon channel, gate metal or fixed charge, and the layer was put at the interface by hand. The potentials have no explicit long-range electrostatics. PET-MAD's energies favour large dipoles more than r²SCAN's do, so it probably exaggerates differences between layers. The slab's free faces can set its gap. The melt's height is fixed by an assumed volume for each oxide, which the added thickness mostly repeats.", "note": "This is one small glass. Its step scatters from glass to glass by 0.6 to 1.2 V, depending on the layer, so only the mean of many is a prediction. A state's shares are as the DFT code divides it among the atoms, and another division would give other shares.", "zero_of_the_shifts": "The blank only adds HfO₂ to HfO₂, which should shift nothing, yet its vacuum step lies 0.26 ± 0.05 V from that of the stack with no layer, for an unknown cause. So the zero of these shifts is unsure by about that much, and those from the blank were mostly more negative than the measured ones.", "threshold_shift_of_all_cells_V": {"mean": -0.84, "standard_error": 0.082, "cells": 128, "mean_from_the_stack_with_no_layer": -0.575}, "r2SCAN": {"vacuum_step_hafnia_less_silica_eV": 0.224, "slab_gap_eV": 3.945, "highest_filled_state_shares": {"Si": 0.0, "O": 0.95, "Hf": 0.05, "P": 0.0, "Ba": 0.0}, "lowest_empty_state_shares": {"Si": 0.3, "O": 0.69, "Hf": 0.0, "P": 0.0, "Ba": 0.01}, "threshold_shift_V": -2.199, "largest_force_left_eV_per_angstrom": 0.114, "dopants": {"Ba": {"effective_coordination_number": 5.64, "oxygen_bond_angstrom": 2.703, "share_of_its_oxygens_on_Si": 0.2, "share_of_its_oxygens_on_Hf": 0.5}, "P": {"effective_coordination_number": 3.86, "oxygen_bond_angstrom": 1.542, "share_of_its_oxygens_on_Si": 0.06, "share_of_its_oxygens_on_Hf": 0.56}}, "Si_O_Si_bridges": 47, "oxygens_on_one_Si": 2, "O_O_bonds": 0}, "structure_from_the_learned_potentials": {"cell_angstrom": [10.5, 10.5, 30.0], "elements": "Si Si O O O Si O Si Si O O Si O O Si O O O O O O Si O O Si Si Si Si O O O Si O O O O Si O Si O O O O O Si O O O Si O O Si O Si O O Si O O O Si O Si O O O O O Si O Si O O O O Hf O Hf O Hf O O Hf O Hf Hf O O Hf O O O Hf O Hf O Hf O O O Hf O Hf O Hf Hf O Hf O O O O O O O O O O O O Hf O O O O Hf Hf O O Hf O O O Hf Hf Hf O Hf O O Hf O O O O O O O P Ba O O Ba O O O P P Ba O O P O O Ba O", "tags": "0110110001000111101101101011110110011101111111001001001110100000110001002121111122221222211212122111112211122121112121212212121212222122211122111111111111111111111111", "positions_angstrom": [[5.265, 9.789, 6.235], [7.568, 5.756, 9.249], [1.281, 6.605, 13.641], [4.364, 3.748, 6.64], [8.679, 5.358, 10.373], [1.843, 5.938, 12.229], [2.082, 4.79, 7.29], [4.171, 7.804, 8.248], [0.012, 1.104, 6.962], [3.627, 9.748, 11.957], [4.382, 6.175, 7.968], [0.307, 8.926, 5.97], [2.952, 1.602, 7.445], [9.99, 1.494, 13.408], [9.004, 8.544, 11.36], [7.998, 3.305, 13.214], [6.809, 5.563, 12.376], [5.263, 8.869, 7.612], [9.959, 3.335, 11.439], [9.377, 10.068, 11.736], [6.665, 4.502, 8.76], [3.816, 8.22, 11.357], [1.778, 2.925, 9.201], [0.81, 10.486, 6.074], [0.042, 0.162, 12.696], [8.231, 9.89, 6.207], [0.201, 7.851, 13.651], [6.502, 6.968, 11.636], [2.867, 4.678, 12.525], [1.321, 0.611, 11.825], [0.596, 0.721, 8.46], [6.771, 3.92, 12.395], [10.441, 3.979, 14.111], [3.448, 6.298, 5.599], [4.139, 8.991, 5.309], [7.503, 8.214, 11.871], [2.867, 0.626, 11.457], [6.746, 3.153, 10.936], [2.056, 1.378, 8.778], [2.577, 7.247, 11.614], [9.268, 8.257, 9.804], [0.67, 9.425, 13.61], [6.503, 6.715, 10.036], [5.244, 3.632, 12.994], [10.119, 4.595, 10.415], [3.481, 2.028, 12.017], [1.498, 8.148, 5.179], [10.365, 4.466, 8.767], [9.653, 3.098, 13.076], [6.758, 9.815, 5.548], [2.825, 8.132, 7.39], [5.779, 3.486, 9.662], [8.307, 6.558, 8.06], [2.994, 7.885, 5.782], [4.07, 8.22, 9.785], [2.946, 0.579, 9.846], [3.956, 3.593, 11.96], [8.932, 0.849, 6.599], [9.925, 7.58, 12.266], [9.318, 9.075, 5.281], [3.603, 5.219, 6.86], [0.397, 2.699, 6.851], [4.455, 2.186, 7.246], [5.073, 0.924, 6.409], [4.43, 4.032, 10.458], [0.802, 5.486, 11.086], [5.297, 2.321, 8.645], [10.45, 8.149, 7.389], [1.056, 3.74, 7.96], [5.079, 7.577, 12.164], [9.045, 8.014, 8.218], [8.076, 9.159, 7.64], [2.081, 5.66, 24.761], [2.548, 10.49, 17.855], [9.076, 5.66, 24.758], [9.022, 8.496, 19.385], [5.724, 9.76, 21.153], [3.846, 5.792, 20.599], [5.497, 7.038, 20.865], [7.362, 0.63, 20.733], [9.069, 2.85, 24.817], [2.075, 0.409, 24.767], [0.327, 1.701, 24.395], [0.331, 0.448, 22.811], [9.089, 3.218, 19.628], [9.083, 9.539, 23.298], [9.081, 0.411, 24.769], [0.326, 3.174, 23.009], [3.828, 6.949, 24.393], [7.318, 7.32, 19.132], [2.262, 7.063, 20.514], [5.578, 8.099, 24.82], [7.315, 6.008, 20.696], [5.574, 0.409, 24.754], [1.872, 8.718, 19.211], [7.336, 0.442, 22.811], [2.079, 4.287, 23.29], [8.995, 4.557, 21.153], [2.048, 4.606, 21.126], [2.241, 1.782, 20.477], [5.615, 3.119, 19.502], [0.187, 9.924, 19.086], [9.074, 4.285, 23.291], [7.314, 5.696, 22.811], [0.404, 6.016, 20.658], [3.807, 0.496, 20.723], [4.125, 0.991, 16.137], [5.571, 4.289, 23.294], [2.081, 2.852, 24.818], [0.264, 7.382, 19.131], [2.078, 8.102, 24.819], [0.162, 2.072, 19.128], [1.902, 9.834, 21.158], [5.454, 1.761, 20.961], [7.333, 8.42, 23.008], [9.119, 1.8, 21.1], [5.574, 5.657, 24.772], [9.093, 9.773, 21.124], [3.816, 0.44, 22.806], [0.24, 4.627, 19.176], [5.579, 9.531, 23.29], [5.571, 2.85, 24.818], [3.791, 9.241, 19.744], [3.829, 8.416, 23.0], [7.659, 5.445, 16.513], [3.823, 1.7, 24.387], [1.894, 3.356, 19.149], [3.825, 3.164, 22.992], [5.697, 4.494, 21.07], [7.328, 6.949, 24.395], [0.331, 8.42, 22.998], [0.333, 5.697, 22.806], [7.321, 3.17, 22.999], [0.326, 0.689, 20.687], [0.331, 6.953, 24.389], [2.08, 9.538, 23.292], [3.832, 5.693, 22.809], [5.688, 8.566, 19.392], [3.842, 4.135, 19.285], [2.466, 7.953, 17.395], [7.324, 1.703, 24.389], [9.083, 8.099, 24.821], [7.354, 9.83, 19.183], [7.374, 4.653, 19.026], [8.731, 3.39, 17.448], [9.13, 8.335, 17.259], [4.435, 1.356, 18.686], [2.612, 5.491, 17.245], [8.778, 8.663, 15.814], [0.306, 1.051, 16.695], [9.137, 10.07, 15.429], [9.07, 7.065, 20.928], [3.926, 3.694, 15.87], [4.321, 6.867, 16.042], [1.924, 2.974, 17.254], [7.412, 8.23, 15.364], [4.01, 0.363, 17.521], [3.45, 6.767, 17.282], [5.17, 9.015, 14.979], [9.837, 7.649, 15.006], [4.999, 9.651, 17.558], [7.46, 4.297, 17.42], [6.116, 3.53, 17.33], [7.385, 2.107, 19.332], [0.001, 5.336, 16.369], [4.341, 6.8, 18.597]]}, "structure_after_r2SCAN": {"cell_angstrom": [10.5, 10.5, 30.0], "elements": "Si Si O O O Si O Si Si O O Si O O Si O O O O O O Si O O Si Si Si Si O O O Si O O O O Si O Si O O O O O Si O O O Si O O Si O Si O O Si O O O Si O Si O O O O O Si O Si O O O O Hf O Hf O Hf O O Hf O Hf Hf O O Hf O O O Hf O Hf O Hf O O O Hf O Hf O Hf Hf O Hf O O O O O O O O O O O O Hf O O O O Hf Hf O O Hf O O O Hf Hf Hf O Hf O O Hf O O O O O O O P Ba O O Ba O O O P P Ba O O P O O Ba O", "tags": "0110110001000111101101101011110110011101111111001001001110100000110001002121111122221222211212122111112211122121112121212212121212222122211122111111111111111111111111", "positions_angstrom": [[5.265, 9.789, 6.235], [7.566, 5.757, 9.254], [1.209, 6.598, 13.629], [4.364, 3.748, 6.64], [8.677, 5.346, 10.368], [1.801, 5.903, 12.25], [2.082, 4.79, 7.29], [4.171, 7.804, 8.248], [0.012, 1.104, 6.962], [3.607, 9.7, 11.945], [4.382, 6.175, 7.968], [0.307, 8.926, 5.97], [2.952, 1.602, 7.445], [9.879, 1.43, 13.423], [9.002, 8.553, 11.313], [8.003, 3.311, 13.205], [6.81, 5.536, 12.337], [5.263, 8.869, 7.612], [9.92, 3.25, 11.368], [9.39, 10.072, 11.668], [6.665, 4.502, 8.76], [3.795, 8.187, 11.341], [1.786, 2.926, 9.19], [0.81, 10.486, 6.074], [-0.033, 0.09, 12.752], [8.231, 9.89, 6.207], [0.024, 7.734, 13.626], [6.517, 6.959, 11.642], [2.844, 4.648, 12.519], [1.334, 0.518, 12.013], [0.596, 0.721, 8.46], [6.755, 3.901, 12.397], [10.505, 3.927, 13.973], [3.448, 6.298, 5.599], [4.139, 8.991, 5.309], [7.52, 8.202, 11.824], [2.841, 0.59, 11.515], [6.754, 3.136, 10.928], [2.056, 1.378, 8.778], [2.577, 7.201, 11.642], [9.284, 8.283, 9.768], [0.399, 9.344, 13.765], [6.5, 6.715, 10.027], [5.237, 3.6, 12.961], [10.1, 4.56, 10.41], [3.433, 2.019, 12.04], [1.498, 8.148, 5.179], [10.365, 4.466, 8.767], [9.637, 3.038, 13.012], [6.758, 9.815, 5.548], [2.825, 8.132, 7.39], [5.786, 3.482, 9.67], [8.307, 6.558, 8.06], [2.994, 7.885, 5.782], [4.022, 8.223, 9.768], [2.87, 0.579, 9.897], [3.948, 3.578, 11.956], [8.932, 0.849, 6.599], [9.979, 7.572, 12.123], [9.318, 9.075, 5.281], [3.603, 5.219, 6.86], [0.397, 2.699, 6.851], [4.455, 2.186, 7.246], [5.073, 0.924, 6.409], [4.42, 4.007, 10.446], [0.785, 5.429, 11.093], [5.297, 2.321, 8.645], [10.45, 8.149, 7.389], [1.056, 3.74, 7.96], [5.064, 7.529, 12.11], [9.045, 8.014, 8.218], [8.076, 9.159, 7.64], [1.109, 5.007, 24.352], [1.621, 9.719, 17.418], [8.104, 5.007, 24.348], [8.056, 7.879, 18.984], [4.752, 9.114, 20.756], [2.88, 5.099, 20.227], [4.542, 6.378, 20.492], [6.389, -0.006, 20.33], [8.098, 2.197, 24.408], [1.103, -0.244, 24.358], [-0.644, 1.048, 23.986], [-0.641, -0.205, 22.402], [8.101, 2.574, 19.217], [8.111, 8.886, 22.888], [8.109, -0.242, 24.36], [-0.645, 2.521, 22.6], [2.856, 6.296, 23.984], [6.37, 6.666, 18.71], [1.275, 6.395, 20.085], [4.606, 7.446, 24.411], [6.353, 5.356, 20.296], [4.602, -0.244, 24.344], [0.92, 8.05, 18.797], [6.364, -0.211, 22.402], [1.107, 3.634, 22.88], [8.01, 3.917, 20.738], [1.059, 3.96, 20.715], [1.282, 1.123, 20.045], [4.653, 2.456, 19.083], [-0.755, 9.276, 18.693], [8.102, 3.632, 22.882], [6.342, 5.043, 22.402], [-0.574, 5.369, 20.248], [2.836, -0.162, 20.312], [3.22, 0.202, 15.703], [4.599, 3.636, 22.884], [1.109, 2.199, 24.409], [-0.728, 6.715, 18.646], [1.106, 7.449, 24.41], [-0.811, 1.448, 18.746], [0.93, 9.176, 20.736], [4.479, 1.104, 20.539], [6.361, 7.767, 22.599], [8.143, 1.162, 20.694], [4.602, 5.004, 24.362], [8.132, 9.13, 20.706], [2.844, -0.213, 22.397], [-0.764, 3.987, 18.766], [4.607, 8.878, 22.881], [4.599, 2.197, 24.409], [2.825, 8.552, 19.364], [2.858, 7.763, 22.591], [6.618, 4.848, 16.134], [2.851, 1.047, 23.978], [0.921, 2.725, 18.724], [2.854, 2.511, 22.583], [4.743, 3.841, 20.663], [6.356, 6.296, 23.986], [-0.641, 7.767, 22.589], [-0.639, 5.044, 22.397], [6.349, 2.517, 22.589], [-0.634, 0.053, 20.292], [-0.641, 6.3, 23.98], [1.108, 8.885, 22.882], [2.861, 5.04, 22.4], [4.728, 7.898, 19.057], [2.879, 3.411, 18.955], [1.539, 7.163, 16.984], [6.352, 1.05, 23.98], [8.111, 7.446, 24.412], [6.379, 9.177, 18.797], [6.363, 4.0, 18.615], [7.743, 2.803, 17.021], [8.172, 7.96, 16.772], [3.494, 0.622, 18.252], [1.517, 4.696, 17.16], [8.037, 8.162, 15.264], [-0.662, 0.342, 16.413], [8.225, 9.577, 14.806], [8.117, 6.437, 20.506], [2.79, 2.995, 15.43], [3.289, 5.783, 15.762], [1.019, 2.149, 16.893], [6.87, 7.442, 14.647], [3.08, -0.372, 17.096], [2.437, 5.91, 17.017], [4.415, 7.938, 14.878], [9.418, 7.344, 14.734], [4.065, 8.901, 17.195], [6.443, 3.665, 17.007], [5.116, 2.881, 16.9], [6.421, 1.444, 18.912], [-1.041, 5.032, 16.247], [3.374, 6.047, 18.274]]}, "run_times": ["melt and quench of 2 cells with the learned potential PET-MAD, 64 runs (166 atoms): 2,567 to 7,205 s each on 4 vCPUs (AMD EPYC, Intel Xeon).", "r²SCAN relaxation, 128 runs (166 atoms): 124 to 1,775 s each on 16 vCPUs (AMD EPYC, Intel Xeon).", "HSE06 single point, 4 runs (166 atoms): 391 to 830 s each on 16 vCPUs (AMD EPYC)."]}